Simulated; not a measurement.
{"formula": "Ca2Sb2O6(O2)", "space_group": "P-1", "property": "band gap under pressure", "method": {"name": "r²SCAN, from cells of slightly less and more volume with the shape and atoms relaxed, at 0 K", "program": "dft", "known_error": "In our tests of r²SCAN on nine mostly stiff crystals without moments, the gap's dE/d ln V was on average 1.0 eV from the measured one and its dE/dP 7 meV per GPa, though a soft crystal's error per GPa can be many times that."}, "notes": ["The slopes leave out spin–orbit coupling, which can change them.", "The remaining notes are on the crystal's structure and ground state.", "The gap in r²SCAN is typically 20 to 30% too narrow, by our tests."], "caution": "Some of these results are doubtful; see the notes after them.", "structure": {"cell": {"a": 5.225, "b": 5.551, "c": 6.236, "alpha": 74.04, "beta": 78.94, "gamma": 84.54}, "sites": [["Ca", "2i", 0.2105, 0.4212, 0.2657], ["Sb", "2i", 0.272, 0.0684, 0.8563], ["O", "2i", 0.0163, 0.1564, 0.1148], ["O", "2i", 0.169, 0.3573, 0.644], ["O", "2i", 0.4564, 0.7675, 0.0469], ["O", "2i", 0.4854, 0.0663, 0.3856]], "relaxed_in": "r²SCAN", "starting_structure": "a calculated one from the Alexandria database"}, "values": {"gap_slope_with_pressure_meV_per_GPa": null, "gap_slope_with_log_volume_eV": null, "least_direct_gap_slope_with_log_volume_eV": null, "hydrostatic_bulk_modulus_GPa": 96.8}, "ground_state": {"method": "r²SCAN", "program": "dft", "energy_above_hull_meV_per_atom": 119, "band_gap_eV": 3.31, "band_gap_with_spin_orbit_eV": 3.31, "magnetic_order": "none"}, "notes_on_the_results": {"notes": ["With 2% less and more volume (steps of 0.02 in ln V), and the shape and atoms relaxed, the pressure changes by +1.97 and −1.90 GPa, which is a bulk modulus of 96.8 GPa. Each 1% of volume changes a by 0.30%, b by 0.48% and c by 0.17%, and the angles too.", "The r²SCAN gap changes by +84 meV when squeezed and by −99 meV when stretched. Those make no single slope. The squeezed side alone gives a dE/d ln V of −4.21 eV and the stretched side −4.94, and neither counts as a result.", "The least direct gap changes by +84 meV when squeezed and by −99 meV when stretched. Those make no single slope. The squeezed side alone gives a dE/d ln V of −4.21 eV and the stretched side −4.94, and neither counts as a result."]}, "run_times": {"this_property": ["r²SCAN relaxation in a fixed cell, 11 runs (12 atoms, 240 k-points): from 13 s (1 step) to 32 s (7 steps) on 16 vCPUs (AMD EPYC), summing to 4.4 min.", "r²SCAN single point with band energies, 3 runs (12 atoms, 60 k-points): from 7 s (bands at 106 k-points) to 9 s (bands at 92 k-points) on 16 vCPUs (AMD EPYC), summing to 25 s.", "Together these used 78 vCPU-minutes."]}}